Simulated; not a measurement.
{"formula": "Pt2SbS4", "space_group": "I4_1/a", "property": "plasma frequency and Fermi velocity", "method": {"name": "r²SCAN", "program": "The DFT code and BoltzTraP2 26.3.1", "known_error": "In our tests on 28 metals, its plasma frequencies missed the measured ones by 13% in the median and were mostly too high, most of all in the magnets Fe and FeSn, at 1.7 and 2.6 times the measured."}, "notes": ["BoltzTraP2 interpolated the bands from 330 irreducible k-points. The sums over the Fermi surface are at 300 K, without spin–orbit coupling. The plasma frequency is Drude's, unscreened. All electrons are taken to have one mean free path λ, which isn't calculated. Correlations that make electrons heavier are left out."], "values": {"plasma_frequency_eV": 1.72, "rms_fermi_velocity_1e5_m_per_s": 2.56, "resistivity_times_mean_free_path_1e-16_ohm_m2": 46.2, "lowest_plasma_frequency_eV": 0.9, "highest_plasma_frequency_eV": 2.01, "resistivity_times_mean_free_path_along_best_axis_1e-16_ohm_m2": 35.5, "resistivity_times_mean_free_path_along_worst_axis_1e-16_ohm_m2": 116}, "structure": {"origin_choice": 2, "cell": {"a": 6.744, "c": 11.837}, "sites": [["Pt", "8c", 0, 0, 0], ["Sb", "4b", 0, 0.25, 0.625], ["S", "16f", 0.1526, 0.0484, 0.8262]], "relaxed_in": "r²SCAN", "starting_structure": "a calculated one from the Alexandria database"}, "ground_state": {"method": "r²SCAN", "program": "dft", "energy_above_hull_meV_per_atom": 61, "magnetic_order": "none"}, "notes_on_the_results": {"notes": ["The plasma frequency is 2.01 eV in the ab plane and 0.90 along c, with a root mean square of 1.72. On their own k-mesh, these sums have 0.33 states per eV and atom at the Fermi level.", "The resistivity times λ is 35.5 × 10⁻¹⁶ Ω m² in the ab plane and 116 along c, with a harmonic mean of 46.2."]}, "run_times": {"this_property": ["r²SCAN single point with band energies, 5 runs (14 atoms, 200 k-points): from 10 s (bands at 48 k-points) to 29 s (bands at 320 k-points) on 16 vCPUs (AMD EPYC), summing to 95 s.", "BoltzTraP2, band interpolation and Boltzmann transport, 3 runs (14 atoms, 4 bands): from 2 s (48 irreducible k-points) to 3 s (330 irreducible k-points) on 4 vCPUs (AMD EPYC), summing to 8 s.", "Together these used 26 vCPU-minutes."]}}